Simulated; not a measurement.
{"film": "amorphous InGaZnO₄ of low density (5.24 g/cm³)", "defect": "one H in an oxygen vacancy", "method": "Plane-wave PAW DFT in VASP 6.6.1, with the potentials In_d, Ga_d_GW, Zn, O and H, at 450 eV, in a periodic amorphous cell of about 72 metal atoms, made self-consistent at the one k-point (¼, ¼, ¼). Each run begins with a rough one in PBEsol, which in a charged cell gives a BRMIX warning, as it starts from neutral atoms. Every run is a single point at a structure that r²SCAN relaxed in our DFT code, in a cell that a learned potential had quenched. A defect's structure is a minimum from a search about one site. It needn't be the lowest there, nor its charge the stable one. The cell has one defect for about 100 O, and a uniform background cancels any charge. Its O are matched to the perfect film's by the least movement, which also names any vacant site, and a distance from the defect is from the nearest of that site and its H. r²SCAN and LAK are meta-GGAs, and HSE06 is a screened hybrid. A quadrupole coupling, as NMR sees it, is C_Q = eQV_zz/h, where V_zz is the largest principal value in size of the electric field gradient at the nucleus, with the atoms at rest and no spin. η is that tensor's asymmetry, from 0 to 1, and near 1 the sign of C_Q means little. Q is 2.85783 for ²H, −25.58 for ¹⁷O, 772 for ¹¹⁵In, 107 for ⁷¹Ga and 122 for ⁶⁷Zn, in mb (Pyykkö, Mol. Phys. 116, 1328, 2018), the last good to 8%. The cores are frozen, so their polarisation is left out. The atoms described are any H, any hydroxyl's O, the nearest metal to any H on metal and, where electrons are trapped, the nearby metal or pair of metals whose spheres gain most s electrons in r²SCAN. Beside an H, those must also match the metals that hold the electrons in our DFT code. If that leaves no O or no metal, the most changed one is added, which is that within 4 Å whose 1s level the defect moves most, up or down. In, Ga and Zn count as bonded to O within 2.65, 2.35 and 2.5 Å, and to H within 2.45, 2.2 and 2.25, and H to O within 1.3.", "film's_making": "The film is modelled by 8 cubic, periodic and stoichiometric cells of 168 atoms, with no surface and no hydrogen of their own. A learned potential cooled each from a melt, at 10 K/ps from 1,900 to 700 K, in a swollen box that it then released, which left it less dense, with wider voids. r²SCAN relaxed the cells to zero pressure, though a cube keeps a shear stress of about 1 GPa, and aged them: it put a vacancy (neutral, and +2) or a proton at each O, or a hydride beside each metal atom, relaxed, undid that and relaxed again, and kept any form that was over 0.04 eV lower with no O–O or metal–metal bond. A wider search can still find lower ones. A sputtered or ALD film isn't made so, and its structure may differ.", "known_errors": "Against PySCF's r²SCAN with all electrons in 11 small molecules, the gradients at In, Ga and Zn were on average 10 to 12% too small with the usual potentials, and 2 to 4% with semicore ones, which free the next s and p shells. With either they were about 4% too small at O, and 3% too large at H. In four cells of amorphous InGaZnO₄, semicore potentials raised In's by 10%, Ga's by 9% and Zn's by 4%. No value here is corrected for that. In five defects' cells with the usual potentials, a cutoff of 600 eV or four k-points moved an element's in r²SCAN by under 1% on average. No larger cell was tried, and no second code has repeated a film.", "lab_check": "Against seven measured couplings of Zn, Ga and O in crystalline oxides and hydroxides, r²SCAN's median miss was 20%, which misses our bar of 15%, LAK's 20% and HSE06's 18%. r²SCAN's were 20 to 26% too small at three Ga, 43% at the one Zn, and up to 17% too large at three O. With semicore potentials, which we tried afterwards, its median miss was 18%. We found none at In or H, or in a film.", "series": "Quadrupole couplings: single H atoms in oxygen vacancies in amorphous InGaZnO₄ of low density (5.24 g/cm³)", "cell": {"name": "cell 4, site 93", "atoms_with_no_defect": "In24 Ga24 Zn24 O96", "side_Å": 13.5, "film's_density_g/cm³": 5.24}, "charge": "+1", "hydrogen_is": "H on metal", "metals_about_the_vacant_site_in_the_perfect_film": "Ga2Zn", "atoms_within_4_Å_of_the_defect_or_described_below,_by_their_numbers_in_this_cell,_xyz_in_Å": "the vacant site: 0.18 0.32 0.37; H 167: 0.00 0.00 0.00; Ga 26: -0.39 -1.46 0.41; Zn 48: -1.80 1.90 -0.41; O 99: 1.62 2.58 0.74; O 97: 2.20 0.78 -1.47; O 124: -2.79 0.24 -0.16; O 116: 1.11 -2.49 0.65; O 115: -1.43 -1.47 1.94; O 137: -0.83 1.65 -2.29; O 73: -1.47 -2.41 -0.91; Ga 38: 3.02 1.49 0.07; Zn 53: 2.72 -1.56 0.63; Ga 28: 0.97 1.78 -2.48; In 19: 0.41 2.86 2.48; O 128: -1.38 3.12 1.29; Ga 39: -2.99 -1.23 -1.25; Zn 68: -3.17 -0.45 1.59; O 114: 3.76 0.04 0.87; O 150: -0.62 1.47 3.83", "about_this_form": ["The perfect film here is a lower form of the cell, to which the search for this defect led."], "nuclei": [{"nucleus": "²H of atom 167", "is": "an H on metal", "neighbours_(and_how_many_O_each_metal_has)": "Ga at 1.57 Å (3 O); nearest O at 2.76 and 2.80 Å", "C_Q_MHz": {"r²SCAN": 0.074, "LAK": 0.078, "HSE06": 0.075}, "η": {"r²SCAN": 0.03, "LAK": 0.04, "HSE06": 0.04}}, {"nucleus": "¹⁷O of atom 128", "is": "the most changed O within 4 Å", "neighbours_(and_how_many_O_each_metal_has)": "Zn at 2.04 Å (4 O), Zn at 2.05 Å (4 O), Zn at 2.13 Å (4 O), In at 2.16 Å (5 O)", "from_the_defect_Å": 3.33, "in_the_perfect_film": "Zn at 2.04 Å (4 O), Zn at 2.04 Å (4 O), In at 2.12 Å (5 O), Zn at 2.19 Å (5 O)", "moved_from_there_Å": 0.04, "in_the_perfect_film_in_r²SCAN": {"C_Q_MHz": 1.7, "η": 0.75}, "C_Q_MHz": {"r²SCAN": -2.1, "LAK": -1.98, "HSE06": -2.23}, "η": {"r²SCAN": 0.91, "LAK": 0.94, "HSE06": 0.89}}, {"nucleus": "⁷¹Ga of atom 26", "is": "the nearest metal to an H on metal", "neighbours": "O at 1.84, 1.85 and 1.95 Å; H at 1.57 Å; nearest metal Ga at 3.10 Å", "from_the_defect_Å": 1.57, "in_the_perfect_film": "O at 1.83, 1.83, 1.86 and 1.93 Å; nearest metal Zn at 3.13 Å", "moved_from_there_Å": 0.13, "in_the_perfect_film_in_r²SCAN": {"C_Q_MHz": 10.0, "η": 0.33}, "C_Q_MHz": {"r²SCAN": 19.6, "LAK": 19.4, "HSE06": 20.3}, "η": {"r²SCAN": 1.0, "LAK": 0.98, "HSE06": 0.98}}], "other_atoms_within_4_Å": {"columns": "the atom (and its neighbours), its distance from the defect in Å, C_Q in MHz in the perfect film in r²SCAN, the same here in r²SCAN, LAK and HSE06, and η here in r²SCAN", "rows": ["Zn 48 (4 O, was 5 O) 2.65 -8.4 15.6 16.1 16.0 0.88", "O 99 (InGa2) 2.70 6.05 5.81 5.44 6.05 0.18", "O 97 (InGa2) 2.76 5.08 4.43 4.11 4.56 0.44", "O 124 (GaZn2) 2.80 5.08 5.75 5.42 5.82 0.48", "O 116 (GaZn2) 2.81 4.86 4.94 4.43 5.13 0.48", "O 115 (Ga2Zn) 2.82 -4.69 -4.75 -4.42 -4.97 0.82", "O 137 (Ga2Zn) 2.94 5.34 5.59 5.23 5.73 0.44", "O 73 (In2Ga2) 2.97 2.68 2.60 2.41 2.68 0.40", "Ga 38 (4 O) 3.08 -7.6 -20.6 -20.6 -21.7 0.49", "Zn 53 (3 O) 3.17 55.1 47.7 48.3 48.7 0.49", "Ga 28 (4 O) 3.20 -17.8 -18.3 -18.3 -19.1 0.80", "In 19 (5 O) 3.31 335 341 336 360 0.70", "Ga 39 (4 O) 3.47 -21.5 -20.5 -20.6 -21.4 0.92", "Zn 68 (4 O) 3.57 22.4 23.3 23.8 23.7 0.86", "O 114 (InGaZn) 3.63 6.19 6.20 5.79 6.38 0.31", "O 150 (InGaZn) 3.73 5.29 5.22 4.77 5.42 0.77"]}, "run_times": ["r²SCAN ground state, with core levels and field gradients, in VASP, 2 runs (168 atoms): 601 to 708 s each on 16 vCPUs (AMD EPYC, Intel Xeon).", "LAK ground state, with core levels and field gradients, in VASP (168 atoms): 1,221 s on 16 vCPUs (Intel Xeon).", "HSE06 ground state, with core levels and field gradients, in VASP (168 atoms): 2,001 s on 16 vCPUs (Intel Xeon)."]}